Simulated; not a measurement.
{"formula": "Ba6PtIn2O", "space_group": "Fm-3m", "property": "magnetic ground state among collinear orders", "method": {"name": "r²SCAN", "program": "dft", "known_error": "On metals with no moment on V to Ni or in an f shell in our tests, it told rightly whether a magnet has a net moment or is an antiferromagnet in 4 of 7, gave moments to 7 of 18 that have no magnetic order, and made weak magnets' moments several times too large. Its competing phases and elements may have used any of our builds. Put on one zero, their energies agreed within 0.13 meV per atom in nine of ten, but about one magnetic run in fifty ended in another state."}, "notes": ["The moments are spins alone, and a site's is that within a sphere whose radius is about 0.4 of its atom's shortest bond.", "The values with spin–orbit coupling rest on a further run, with no atom moved and the spins started along c. All the others leave it out."], "caution": "Some of these results are doubtful; see the notes after them.", "values": {"magnetic_order": "ferromagnetic", "kind_of_order_is_decided_in_this_method": true, "net_moment_μB_per_formula_unit": 1.77, "magnetisation_T": 0.054, "site_moments_μB": {"In": 0.39}, "spin_polarisation_at_fermi_level_percent": -64, "with_spin_orbit": {"sizes_of_spin_moments_μB": {"In": 0.32}, "net_spin_moment_μB_per_formula_unit": 1.49}, "without_it_on_the_same_k_points": {"sizes_of_spin_moments_μB": {"In": 0.32}, "net_spin_moment_μB_per_formula_unit": 1.49}, "list_of_orders": [{"order": "parallel spins", "energy_meV_per_magnetic_atom": -11.2}, {"order": "no moments", "energy_meV_per_magnetic_atom": 0}]}, "structure": {"cell": {"a": 11.55}, "sites": [["Ba", "24e", 0.263, 0, 0], ["Pt", "4a", 0, 0, 0], ["In", "8c", 0.25, 0.25, 0.25], ["O", "4b", 0.5, 0.5, 0.5]], "relaxed_in": "r²SCAN", "starting_structure": "a calculated one from the Alexandria database"}, "ground_state": {"method": "r²SCAN", "program": "dft", "energy_above_hull_meV_per_atom": 86}, "notes_on_the_results": {"notes": ["By their coarse meshes of k-points, the list's energies can be several meV off.", "The polarisation is averaged over about 0.1 eV, and is negative since it favours the minority spin.", "DFT often gives a metal weak moments that the real one lacks, so this one's may not be real.", "This is the lowest state found from four collinear starts. The list's distances and energies, per In, are from rougher runs with fewer k-points, on the structure relaxed from parallel spins. With the two compared states relaxed and with the full k-points, the best other state lies 19.5 meV per In higher."]}}